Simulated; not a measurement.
{"formula": "Ti3VS8", "space_group": "R-3m", "property": "altermagnetism and spin splitting", "method": {"name": "r²SCAN+rVV10", "program": "dft", "known_error": "Its classing of a given order agreed with a second analysis for all 137 antiferromagnets in our tests, so it is as sure as the calculated order and structure."}, "notes": ["The remaining notes are on the crystal's structure and ground state.", "Without a U, r²SCAN+rVV10 can turn an insulating sulfide or selenide with moments into a metal, as r²SCAN did GaV₄S₈ in our tests, though most such metals had no gap in HSE06 either.", "r²SCAN+rVV10 can give a metal moments that are too large, or that the real one lacks, and can choose the wrong order."], "caution": "The crystal's structure or ground state is in some doubt; see the notes after the results.", "structure": {"cell": {"a": 6.733, "c": 17.822}, "sites": [["Ti", "9d", 0.5, 0, 0.5], ["V", "3b", 0, 0, 0.5], ["S", "6c", 0, 0, 0.2468], ["S", "18h", 0.1645, 0.8355, 0.5793]], "relaxed_in": "r²SCAN+rVV10", "starting_structure": "a calculated one from the Alexandria database"}, "values": {"is_altermagnet": false, "largest_spin_moment_within_a_sphere_μB": 1.01}, "ground_state": {"method": "r²SCAN+rVV10", "program": "dft", "energy_above_hull_meV_per_atom": 36, "magnetic_order": "antiferromagnetic", "kind_of_order_is_decided_in_this_method": false}, "notes_on_the_results": {"notes": ["In the calculated order, spins are parallel out to 6.73 Å, and opposed in all of the V–V pairs at 7.10 Å and in all at 9.78 Å. The real crystal's pattern can be another.", "It isn't an altermagnet, since a translation takes one spin's atoms to the other's, which makes the two spins' bands the same at every k-point. None of the orders that were searched is one.", "The remaining notes are on the crystal's structure and ground state.", "The crystal's relaxation began in space group C2/m with 12 atoms in the primitive cell, and ended within 0.03 Å of the higher symmetry of space group R-3m.", "The magnetic order is undecided, since the lowest states are too close to rank with confidence."]}}